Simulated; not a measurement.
{"formula": "RbNaGa2Cl8", "space_group": "R-3", "property": "Bader charges", "method": {"name": "r²SCAN+rVV10, with Bader's analysis of the density", "program": "our DFT code", "known_error": "In our tests on over 100 crystals, our DFT code's and VASP's mean charges of an element differed by 0.01 e in the median, and by about 0.3 e at most, in perchlorates, where our DFT code's match a calculation with all the electrons."}, "notes": ["A Bader charge is not an oxidation state: in a salt it's usually smaller, and in an alloy it also counts how the atoms share the space.", "Our own script averages the atoms' charges, and gives any maximum of the density on a bond between two like atoms of a non-metal or metalloid to those atoms.", "The remaining notes are on the crystal's structure and ground state.", "The gap of a halide in r²SCAN+rVV10 is typically 25 to 35% too narrow, by our tests."], "structure": {"cell": {"a": 6.38, "c": 27.126}, "sites": [["Rb", "3a", 0, 0, 0], ["Na", "3b", 0, 0, 0.5], ["Ga", "6c", 0, 0, 0.2516], ["Cl", "6c", 0, 0, 0.332], ["Cl", "18f", -0.0037, 0.3538, 0.44]], "relaxed_in": "r²SCAN+rVV10", "starting_structure": "a calculated one from the Alexandria database"}, "values": {"mean_charges_e": {"Rb": 0.89, "Na": 0.89, "Ga": 1.65, "Cl": -0.64}, "mean_basin_volumes_Å3": {"Rb": 28.9, "Na": 9.3, "Ga": 10.9, "Cl": 32.3}}, "ground_state": {"method": "r²SCAN+rVV10", "program": "our DFT code", "energy_above_hull_meV_per_atom": 0, "magnetic_order": "none"}, "run_times": {"this_property": ["Our DFT code, r²SCAN+rVV10 single point with Bader charges (12 atoms, 196 k-points): 15 s on 16 vCPUs (Intel Xeon)."]}}